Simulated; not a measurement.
{"formula": "Sr4CeHfO8", "space_group": "P2/m", "property": "effective masses", "method": {"name": "r²SCAN without spin–orbit coupling or phonons, as the bare bands' conductivity masses, averaged over each edge's carriers at 300 K", "program": "The DFT code and BoltzTraP2 26.3.1"}, "notes": ["A carrier's mass is the harmonic mean over directions.", "The distance to the next band is the least at one k-point, among the states within 0.1 eV of the edge.", "A density-of-states mass gives the effective density of states at 300 K, and can lie under the conductivity mass where a band isn't parabolic.", "Values are capped at 50 mₑ. A heavier mass is only rough, and the interpolation's noise can make it far too light.", "Coordinates of k are in the reciprocal axes of the conventional cell.", "The remaining notes are on the crystal's structure and ground state.", "The gap in r²SCAN is typically 20 to 30% too narrow, by our tests."], "caution": "Some of these results are doubtful; see the notes after them.", "values": {"electron_mass_mₑ": 25, "electron_masses_by_direction_mₑ": {"along b": 9.2, "normal to the bc plane": "over 50", "along c": "over 50"}, "electron_density_of_states_mass_mₑ": 14, "effective_density_of_conduction_states_at_300_K_per_cm3": 1.3e+21, "conduction_bottom_at": "zone-boundary point k = (0.5, 0, 0)", "distance_to_the_next_conduction_band_eV": 0.19, "hole_mass_mₑ": 4.1, "hole_masses_by_direction_mₑ": {"at 2° from [10−1]": 2.0, "at 27° from [101]": 7.5, "along b": 12}, "hole_density_of_states_mass_mₑ": 4.8, "effective_density_of_valence_states_at_300_K_per_cm3": 2.6e+20, "valence_top_at": "zone-boundary point k = (0.5, 0, −0.5)", "distance_to_the_next_valence_band_eV": 0.09}, "structure": {"cell": {"a": 6.088, "b": 3.475, "c": 10.329, "beta": 90.8}, "sites": [["Sr", "2m", 0.0668, 0, 0.3265], ["Sr", "2m", 0.4351, 0, 0.8138], ["Ce", "1b", 0, 0.5, 0], ["Hf", "1h", 0.5, 0.5, 0.5], ["O", "2m", 0.232, 0, 0.0443], ["O", "2m", 0.2917, 0, 0.545], ["O", "2n", 0.1365, 0.5, 0.803], ["O", "2n", 0.3634, 0.5, 0.3175]], "relaxed_in": "r²SCAN", "starting_structure": "a calculated one, made by putting other elements into a structure from the Materials Project or the Crystallography Open Database and relaxing it with the learned potential PET-OMat"}, "ground_state": {"method": "r²SCAN", "program": "dft", "energy_above_hull_meV_per_atom": 39, "magnetic_order": "none"}, "notes_on_the_results": {"notes": ["The conduction band comes within 0.02 eV of its bottom at the zone-boundary point k = (0.5, 0, −0.5) too.", "Electrons, whose edge lies at the zone-boundary point k = (0.5, 0, 0): 9.22 mₑ along b, 86 normal to the bc plane and 1500 along c, with a harmonic mean of 24.8. Their band comes within 0.02 eV of that edge at the zone-boundary point k = (0.5, 0, −0.5), where the gap counts as direct. Their density-of-states mass, with all bands and valleys, is 13.8 mₑ. At the edge's own wavevector, the next band lies 0.23 eV higher. Among the states within 0.1 eV of the edge, that vertical distance falls to about 0.19 eV.", "The conduction band may be cerium's 4f, which r²SCAN misplaces."], "on_the_method": {"known_error": "We have no test on bands as narrow as its electrons' and holes', whose masses depend strongly on the functional, and whose real carriers often hop as small polarons."}}, "run_times": {"this_property": ["r²SCAN single point with band energies, 5 runs (14 atoms, 48 k-points): from 11 s (bands at 72 k-points) to 19 s (bands at 320 k-points) on 16 vCPUs (Intel Xeon), summing to 79 s.", "BoltzTraP2, band interpolation and Boltzmann transport (14 atoms, 9 bands, 515 irreducible k-points): 10 s on 4 vCPUs (AMD EPYC).", "Together these used 22 vCPU-minutes."]}}